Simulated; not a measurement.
{"formula": "Cs2CaZnBi2", "space_group": "Ibam", "property": "Bader charges", "method": {"name": "r²SCAN+rVV10, with Bader's analysis of the density", "program": "our DFT code", "known_error": "In our tests on over 100 crystals, our DFT code's and VASP's mean charges of an element differed by 0.01 e in the median, and by about 0.3 e at most, in perchlorates, where our DFT code's match a calculation with all the electrons."}, "notes": ["A Bader charge is not an oxidation state: in a salt it's usually smaller, and in an alloy it also counts how the atoms share the space.", "Our own script averages the atoms' charges, and gives any maximum of the density on a bond between two like atoms of a non-metal or metalloid to those atoms.", "The values leave out spin–orbit coupling.", "The remaining notes are on the crystal's structure and ground state.", "The ground state's two gaps alone don't show whether spin–orbit coupling has inverted the bands.", "Without spin–orbit coupling, the gap in r²SCAN+rVV10 of a compound of Pb, Bi or Po can be far wider than the real one, as it is in PbTe and Bi₂Te₃.", "With spin–orbit coupling a gap in r²SCAN+rVV10 is usually too narrow, unless the bands are inverted, so it needn't be nearer the real one than the gap without."], "structure": {"cell": {"a": 7.285, "b": 17.414, "c": 7.413}, "sites": [["Cs", "8j", 0.2444, 0.3235, 0], ["Ca", "4a", 0, 0, 0.25], ["Zn", "4b", 0.5, 0, 0.25], ["Bi", "8j", 0.2196, 0.5895, 0]], "relaxed_in": "r²SCAN+rVV10", "starting_structure": "a calculated one from the Alexandria database"}, "values": {"mean_charges_e": {"Cs": 0.66, "Ca": 1.33, "Zn": 0.22, "Bi": -1.44}, "mean_basin_volumes_Å3": {"Cs": 43.3, "Ca": 16.6, "Zn": 20.9, "Bi": 55.1}}, "ground_state": {"method": "r²SCAN+rVV10", "program": "our DFT code", "energy_above_hull_meV_per_atom": 28, "magnetic_order": "none"}, "run_times": {"this_property": ["Our DFT code, r²SCAN+rVV10 single point with Bader charges (12 atoms, 75 k-points): 61 s on 4 vCPUs (Intel Xeon)."]}}